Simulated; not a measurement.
{"formula": "Ni3In", "space_group": "P6_3/mmc", "property": "Bader charges", "method": {"name": "r²SCAN, with Bader's analysis of the density", "program": "our DFT code", "known_error": "In our tests on over 100 crystals, our DFT code's and VASP's mean charges of an element differed by 0.01 e in the median, and by about 0.3 e at most, in perchlorates, where our DFT code's match a calculation with all the electrons."}, "notes": ["A Bader charge is not an oxidation state: in a salt it's usually smaller, and in an alloy it also counts how the atoms share the space.", "Our own script averages the atoms' charges, and gives any maximum of the density on a bond between two like atoms of a non-metal or metalloid to those atoms.", "Electrons between the atoms, as in an electride, count as an atom's unless the density has a maximum there."], "caution": "The crystal's structure or ground state is in some doubt; see the notes after the results.", "values": {"mean_charges_e": {"Ni": -0.17, "In": 0.51}, "mean_basin_volumes_Å3": {"Ni": 12.0, "In": 14.7}}, "structure": {"cell": {"a": 5.298, "c": 4.176}, "sites": [["Ni", "6h", 0.844, 0.688, 0.25], ["In", "2c", "1/3", "2/3", 0.25]], "relaxed_in": "r²SCAN", "starting_structure": "a calculated one from the Materials Project"}, "ground_state": {"method": "r²SCAN", "program": "our DFT code", "energy_above_hull_meV_per_atom": 51, "magnetic_order": "antiferromagnetic"}, "notes_on_the_results": {"notes": ["The remaining notes are on the crystal's structure and ground state.", "DFT often gives a metal weak moments that the real one lacks, so this one's may not be real.", "In its magnetic order, a distortion strains the crystal by up to 0.3% and shifts atoms by up to 0.01 Å, which is averaged out in the structure that is given."]}, "run_times": {"this_property": ["Our DFT code, r²SCAN single point with Bader charges (16 atoms, 600 k-points, spin-polarised): 46 s on 16 vCPUs (AMD EPYC)."]}}